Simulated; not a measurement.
{"formula": "Cd(NO3)2·4H2O", "space_group": "Fdd2", "property": "orbital make-up of the electronic states", "method": {"name": "r²SCAN+rVV10, with Löwdin's projections of the states", "program": "our DFT code", "known_error": "In our tests on 61 crystals, our DFT code and VASP agreed within 0.05 eV on a centre and 1 point on a share nine times in ten, but another choice of orbitals often changes a share by 10 to 60% of itself, and typically moves a centre by 0.1 eV, or by 0.3 for an early metal's d and 0.7 for a metal's p."}, "notes": ["Our DFT code projects the states on free atoms' orbitals, made orthogonal by Löwdin's method, and our own script averages over energy, so counts and shares are approximate.", "A shell's centre is the mean energy of the middle 80% of its filled states, over all its element's atoms, and its marks are the means around their 10% and 90% points. Its count includes its share of the bonds, so a formally empty shell has one too.", "What a shell has below the lowest energy that is counted, as in the 2s bands of N, O and F, is left out, so its count can be short.", "In our tests against measurement (in arXiv:1505.05245 and arXiv:2007.11150), r²SCAN put the d states of Zn and Cd 1.6 to 3.2 eV too high.", "Energies are from the valence-band top, and states are counted down to −12 eV, or −17 for Cd 4d. A shell may have gaps between its marks, so its centre is a mean and needn't be a level. Weight in a distant band can pull a mark far out, and the centre too.", "The shares of the highest filled and the lowest empty state are means over any states that are degenerate with them. Those within 0.3 eV can differ, since a flatter band nearby can outweigh that state.", "The rest of the states lies in shells that aren't named, such as most elements' outer s, or in no orbital, as between the atoms. Most metals' empty p shells aren't projected on, so their neighbours' counts and shares take in part of that weight.", "The remaining notes are on the crystal's structure and ground state.", "In a crystal of molecules, the gap in r²SCAN+rVV10 was typically 35 to 45% narrower than by G₀W₀ in our tests."], "values": {"filled_shells": {"N 2p": {"electrons_per_atom": 1.8, "centre_eV": -7.58, "lower_mark_eV": -8.1, "upper_mark_eV": -6.6}, "H 1s": {"electrons_per_atom": 0.4, "centre_eV": -6.91, "lower_mark_eV": -8.5, "upper_mark_eV": -4.0}, "Cd 4d": {"electrons_per_atom": 10.0, "centre_eV": -5.81, "lower_mark_eV": -6.7, "upper_mark_eV": -4.0}, "O 2p": {"electrons_per_atom": 4.7, "centre_eV": -3.35, "lower_mark_eV": -7.8, "upper_mark_eV": -0.7}}, "shares_within_0.3_eV_of_the_valence_band_top_percent": {"O 2p": 98, "Cd 4d": 1, "the rest": 1}, "shares_within_0.3_eV_of_the_conduction_band_bottom_percent": {"O 2p": 56, "N 2p": 38, "H 1s": 2, "the rest": 4}, "shares_of_the_highest_filled_state_percent": {"O 2p": 98, "Cd 4d": 1}, "shares_of_the_lowest_empty_state_percent": {"O 2p": 55, "N 2p": 38, "H 1s": 2, "the rest": 5}}, "structure": {"cell": {"a": 5.696, "b": 25.189, "c": 10.63}, "sites": [["N", "16b", 0.091, 0.1622, 0], ["H", "16b", 0.0102, 0.1909, 0.6962], ["H", "16b", 0.0405, 0.2486, 0.2182], ["H", "16b", 0.1, 0.2998, 0.8762], ["H", "16b", 0.108, 0.1633, 0.3394], ["Cd", "8a", 0, 0, 0.2534], ["O", "16b", 0.0109, 0.2754, 0.1534], ["O", "16b", -0.0002, 0.3791, 0.2542], ["O", "16b", 0.0645, 0.2009, 0.3475], ["O", "16b", 0.0958, 0.3434, 0.5623], ["O", "16b", 0.1115, 0.2035, 0.9335]], "relaxed_in": "r²SCAN+rVV10", "starting_structure": "a calculated one from the Materials Project"}, "ground_state": {"method": "r²SCAN+rVV10", "program": "our DFT code", "energy_above_hull_meV_per_atom": 0, "magnetic_order": "none"}, "run_times": {"this_property": ["Our DFT code, r²SCAN+rVV10 single point with density of states (42 atoms, 5×5×5 k-mesh, 11×11×11 k-mesh for the density of states): 2.2 min on 16 vCPUs (AMD EPYC)."]}}